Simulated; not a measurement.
{"formula": "Ag2CdPdF6", "space_group": "C2/m", "property": "orbital make-up of the electronic states", "method": {"name": "r²SCAN, with Löwdin's projections of the states", "program": "our DFT code", "known_error": "In our tests on 61 crystals, our DFT code and VASP agreed within 0.05 eV on a centre and 1 point on a share nine times in ten, but another choice of orbitals often changes a share by 10 to 60% of itself, and typically moves a centre by 0.1 eV, or by 0.3 for an early metal's d and 0.7 for a metal's p."}, "notes": ["Our DFT code projects the states on free atoms' orbitals, made orthogonal by Löwdin's method, and our own script averages over energy, so counts and shares are approximate.", "A shell's centre is the mean energy of the middle 80% of its filled states, over all its element's atoms, and its marks are the means around their 10% and 90% points. Its count includes its share of the bonds, so a formally empty shell has one too.", "What a shell has below the lowest energy that is counted, as in the 2s bands of N, O and F, is left out, so its count can be short.", "In our tests against measurement (in arXiv:1505.05245 and arXiv:2007.11150), r²SCAN put the d states of Zn and Cd 1.6 to 3.2 eV too high.", "Energies are from the valence-band top, and states are counted down to −12 eV, or −17 for Cd 4d. A shell may have gaps between its marks, so its centre is a mean and needn't be a level. Weight in a distant band can pull a mark far out, and the centre too.", "The shares of the highest filled and the lowest empty state are means over any states that are degenerate with them. Those within 0.3 eV can differ, since a flatter band nearby can outweigh that state.", "The rest of the states lies in shells that aren't named, such as most elements' outer s, or in no orbital, as between the atoms. Most metals' empty p shells aren't projected on, so their neighbours' counts and shares take in part of that weight.", "The remaining notes are on the crystal's structure and ground state.", "r²SCAN puts Cu's and Ag's filled d levels too high, so such a compound's gap is typically 1 to 2 eV too narrow, and can close."], "values": {"filled_shells": {"Ag 4d": {"electrons_per_atom": 9.9, "centre_eV": -1.24, "lower_mark_eV": -2.8, "upper_mark_eV": -0.6}, "Cd 4d": {"electrons_per_atom": 9.9, "centre_eV": -6.93, "lower_mark_eV": -7.6, "upper_mark_eV": -4.3}, "Pd 4d": {"electrons_per_atom": 8.4, "centre_eV": -2.1, "lower_mark_eV": -6.1, "upper_mark_eV": -0.6}, "F 2p": {"electrons_per_atom": 5.7, "centre_eV": -4.25, "lower_mark_eV": -6.5, "upper_mark_eV": -1.8}}, "shares_within_0.3_eV_of_the_valence_band_top_percent": {"Ag 4d": 52, "Pd 4d": 28, "F 2p": 16, "the rest": 4}, "shares_within_0.3_eV_of_the_conduction_band_bottom_percent": {"Pd 4d": 58, "F 2p": 32, "Ag 4d": 2, "the rest": 8}, "shares_of_the_highest_filled_state_percent": {"Ag 4d": 52, "Pd 4d": 25, "F 2p": 20, "Cd 4d": 1, "the rest": 3}, "shares_of_the_lowest_empty_state_percent": {"Pd 4d": 60, "F 2p": 29, "Ag 4d": 1, "the rest": 10}}, "structure": {"cell": {"a": 11.13, "b": 6.074, "c": 4.35, "beta": 101.41}, "sites": [["Ag", "4i", 0.2782, 0, 0.7916], ["Cd", "2a", 0, 0, 0], ["Pd", "2d", 0, 0.5, 0.5], ["F", "4i", 0.1824, 0, 0.2808], ["F", "8j", 0.0902, 0.2756, 0.7787]], "relaxed_in": "r²SCAN", "starting_structure": "a calculated one from the Alexandria database"}, "ground_state": {"method": "r²SCAN", "program": "our DFT code", "energy_above_hull_meV_per_atom": 51, "magnetic_order": "none"}, "run_times": {"this_property": ["Our DFT code, r²SCAN single point with density of states (10 atoms, 150 k-points, 1,573-point k-mesh for the density of states): 35 s on 16 vCPUs (Intel Xeon)."]}}